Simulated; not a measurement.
{"formula": "K2PaTeO6", "space_group": "P4mm", "property": "plasma frequency and Fermi velocity", "method": {"name": "r²SCAN", "program": "The DFT code and BoltzTraP2 26.3.1", "known_error": "In our tests on 28 metals, its plasma frequencies missed the measured ones by 13% in the median and were mostly too high, most of all in the magnets Fe and FeSn, at 1.7 and 2.6 times the measured."}, "notes": ["BoltzTraP2 interpolated the bands from 140 irreducible k-points. The sums over the Fermi surface are at 300 K, without spin–orbit coupling. The plasma frequency is Drude's, unscreened. All electrons are taken to have one mean free path λ, which isn't calculated. Correlations that make electrons heavier are left out.", "In reality an actinide's 5f bands are much changed by spin–orbit coupling and by correlation, which are left out, so these figures are only a rough guide wherever those bands reach the Fermi level.", "The remaining notes are on the crystal's structure and ground state.", "Few compounds of Pa have been made, so a missing competing phase is likelier than usual."], "caution": "The crystal's structure or ground state is in some doubt; see the notes after the results.", "structure": {"cell": {"a": 5.954, "c": 4.3}, "sites": [["K", "2c", 0.5, 0, 0], ["Pa", "1a", 0, 0, 0.4941], ["Te", "1b", 0.5, 0.5, 0.5148], ["O", "1a", 0, 0, 0.9944], ["O", "1b", 0.5, 0.5, 0.9623], ["O", "4d", 0.2574, 0.2574, 0.4939]], "relaxed_in": "r²SCAN", "starting_structure": "a calculated one from the Alexandria database"}, "values": {"plasma_frequency_eV": 1.83, "rms_fermi_velocity_1e5_m_per_s": 3.74, "resistivity_times_mean_free_path_1e-16_ohm_m2": 58.2, "lowest_plasma_frequency_eV": 1.13, "highest_plasma_frequency_eV": 2.74, "resistivity_times_mean_free_path_along_best_axis_1e-16_ohm_m2": 26.6, "resistivity_times_mean_free_path_along_worst_axis_1e-16_ohm_m2": 143}, "ground_state": {"method": "r²SCAN", "program": "dft", "energy_above_hull_meV_per_atom": 64, "magnetic_order": "none"}, "notes_on_the_results": {"notes": ["The plasma frequency is 1.13 eV in the ab plane and 2.74 along c, with a root mean square of 1.83. On their own k-mesh, these sums have 0.14 states per eV and atom at the Fermi level.", "The resistivity times λ is 143 × 10⁻¹⁶ Ω m² in the ab plane and 26.6 along c, with a harmonic mean of 58.2.", "The remaining notes are on the crystal's structure and ground state.", "By the formula's charges, its Te has a partly filled s shell, so in the real crystal those ions may split into two valences and open a gap. In our tests BaBiO₃, SrBiO₃ and BiO₂ were metals with one Bi site, but had gaps in lower forms with two."]}, "run_times": {"this_property": ["r²SCAN single point with band energies (10 atoms, 300 k-points, bands at 60 k-points): 20 s on 4 vCPUs (Intel Xeon).", "r²SCAN single point with band energies (10 atoms, 300 k-points, bands at 320 k-points): 12 s on 16 vCPUs (Intel Xeon).", "BoltzTraP2, band interpolation and Boltzmann transport, 2 runs (10 atoms, 1 band): 2 s (140 irreducible k-points) and 3 s (60 irreducible k-points) on 4 vCPUs (AMD EPYC).", "Together these used 4.9 vCPU-minutes."]}}